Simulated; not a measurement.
{"formula": "MgZr3N4", "space_group": "I4/mmm", "property": "surface energy and work function", "of": {"face": "(1 0 1)", "terminations": ["MgN, with ZrN at 1.01 Å beneath it as cut", "ZrN, with ZrN at 1.02 Å and ZrN at 2.04 Å beneath it as cut"]}, "method": {"name": "r²SCAN on a slab", "program": "dft", "known_error": "In our r²SCAN tests, work functions were 0.2 eV too low on average and up to 0.7 (37 faces of 16 crystals), and five elements' mean surface energies within 21% of measurement; compounds' are untested."}, "notes": ["The surface stress is rough: in our test on one face of a metal, it went from 0.8 to 1.9 N/m with the mesh and the thickness.", "The slab's two sides differ, so its energy and stress are their means, and any pair of numbers is in the order of the terminations.", "The slab is bare and stoichiometric. A learned potential (PET-OMat) chose its cut and starting positions, from which r²SCAN relaxed it, with its middle held. A reconstruction may have been missed, and no other thickness was tried."], "caution": "The crystal's structure or ground state is in some doubt; see the notes after the results.", "structure": {"cell": {"a": 4.53, "c": 9.102}, "sites": [["Mg", "2a", 0, 0, 0], ["Zr", "2b", 0, 0, 0.5], ["Zr", "4d", 0, 0.5, 0.25], ["N", "4c", 0, 0.5, 0], ["N", "4e", 0, 0, 0.2465]], "relaxed_in": "r²SCAN", "starting_structure": "a calculated one from the Alexandria database", "slab": {"atoms": 24, "thickness_A": 12.2, "surface_cell": {"a": 4.53, "b": 5.57, "gamma": 114.0}}}, "values": {"mean_surface_energy_J_per_m2": 2.15, "work_function_eV": [2.38, 2.29], "mean_tensile_surface_stress_averaged_over_directions_N_per_m": 0.1, "outer_atoms_move_out_from_slab_middle_A": [{"Mg": -0.13, "N": -0.12}, {"Zr": -0.18, "N": -0.03}]}, "ground_state": {"method": "r²SCAN", "program": "dft", "energy_above_hull_meV_per_atom": 14, "magnetic_order": "none"}, "notes_on_the_results": {"notes": ["The cut breaks 17.4 Zr–N (2.26 to 2.28 Å), 17.4 Zr–Zr (3.20 to 3.21 Å) and 8.7 Mg–N (2.24 to 2.26 Å) bonds per nm², for the two new faces together.", "Another cut of this face gives 2.29 J/m², as the mean of its two sides.", "Another cut of this face gives 2.21 J/m².", "The remaining notes are on the crystal's structure and ground state.", "The crystal lies 14 meV per atom above another structure of this formula, one from our own calculations in space group Pm-3m."]}, "run_times": {"this_property": ["The learned potential PET-OMat, first guess at the structure, which DFT may not use (8 atoms): 14 s on 4 vCPUs (AMD EPYC).", "The learned potential PET-OMat, screening and relaxations of candidate slabs, 3 runs (at most 112 atoms): from 24 s (1 face) to 2.5 min (12 faces) on 16 vCPUs (AMD EPYC), summing to 3.7 min.", "r²SCAN relaxation in a fixed cell (24 atoms, 64 k-points, cell with vacuum, 6 steps): 45 s on 4 vCPUs (Intel Xeon 6975P-C).", "r²SCAN relaxation in a fixed cell, 4 runs (cell with vacuum): from 28 s (40 atoms, 32 k-points, 6 steps) to 57 s (48 atoms, 32 k-points, 7 steps) on 16 vCPUs (AMD EPYC), summing to 2.4 min.", "r²SCAN single point, 7 runs: from 16 s (40 atoms, 72 k-points, cell with vacuum) to 51 s (48 atoms, 72 k-points, cell with vacuum) on 16 vCPUs (AMD EPYC), summing to 3.2 min.", "r²SCAN single point, 2 runs (8 atoms): 45 s (2,304 k-points) and 64 s (2,160 k-points) on 4 vCPUs.", "Together these used 2.7 vCPU-hours.", "These runs were for 5 cuts of its faces together."]}}